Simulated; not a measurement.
{"formula": "K2Ir(NH3)Cl5", "space_group": "Pnma", "property": "Bader charges", "method": {"name": "r²SCAN, with Bader's analysis of the density", "program": "our DFT code", "known_error": "In our tests on over 100 crystals, our DFT code's and VASP's mean charges of an element differed by 0.01 e in the median, and by about 0.3 e at most, in perchlorates, where our DFT code's match a calculation with all the electrons."}, "notes": ["A Bader charge is not an oxidation state: in a salt it's usually smaller, and in an alloy it also counts how the atoms share the space.", "Our own script averages the atoms' charges, and gives any maximum of the density on a bond between two like atoms of a non-metal or metalloid to those atoms.", "The values leave out spin–orbit coupling.", "The remaining notes are on the crystal's structure and ground state.", "In our tests on compounds of Rh, Ir, Pd, Pt or Au with oxygen or a halogen, the gap in r²SCAN was typically 30 to 50% narrower than HSE06's, which may itself be too wide.", "With spin–orbit coupling a gap in r²SCAN is usually too narrow, so it needn't be nearer the real one than the gap without."], "caution": "The crystal's structure or ground state is in some doubt; see the notes after the results.", "values": {"mean_charges_e": {"K": 0.88, "Ir": 1.08, "N": -1.07, "H": 0.44, "Cl": -0.61}, "mean_basin_volumes_Å3": {"K": 22.1, "Ir": 14.8, "N": 13.5, "H": 3.5, "Cl": 31.4}}, "structure": {"cell": {"a": 13.567, "b": 9.783, "c": 7.27}, "sites": [["K", "8d", 0.1563, -0.0016, 0.119], ["Ir", "4c", 0.3889, 0.25, 0.1923], ["N", "4c", 0.0098, 0.25, 0.4753], ["H", "4c", 0.0745, 0.25, 0.4037], ["H", "8d", 0.0121, 0.1656, 0.5576], ["Cl", "4c", 0.2458, 0.25, 0.3847], ["Cl", "4c", 0.2906, 0.25, 0.9235], ["Cl", "4c", 0.4932, 0.25, 0.4542], ["Cl", "8d", 0.1089, 0.5092, 0.6919]], "relaxed_in": "r²SCAN", "starting_structure": "a calculated one from the Materials Project"}, "ground_state": {"method": "r²SCAN", "program": "our DFT code", "energy_above_hull_meV_per_atom": 0, "magnetic_order": "none"}, "notes_on_the_results": {"notes": ["The remaining notes are on the crystal's structure and ground state.", "The ground state's band edges weren't searched for again with spin–orbit coupling, so its gap with that may be too wide."]}, "run_times": {"this_property": ["Our DFT code, r²SCAN single point with Bader charges (48 atoms, 54 k-points): 26 s on 16 vCPUs (AMD EPYC)."]}}